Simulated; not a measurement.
{"formula": "Al4Sb3As", "space_group": "P-43m", "property": "a dopant's or impurity's charge states, levels and formation energy", "of": {"defect": "C on As's site"}, "series": ["Guests on As's site in Al4Sb3As (P-43m)", "C on As's site in different crystals"], "results": {"r²SCAN+rVV10": {"method": {"name": "r²SCAN+rVV10 supercell at one k-point, searched from several starting structures in PBEsol, corrected for its size, and set against HSE06's band edges, with the energies of the states that are stable or nearly so from a larger supercell of 96 atoms at four k-points", "program": "VASP 6.6.1 for the supercells and the alignment of the band edges, and our DFT code for the host's permittivities, gap in HSE06 and competing phases, with our own scripts for the search, the relaxations and the size correction", "known_error": "As it's run here, 23 levels of single acceptors were 0.20 eV from measured ones on average, or 48% of their mean depth, and mostly too deep. It gave no value for 1 more, which may be the harder ones. The tests of the method as it's run here weren't blind: the calculation, and our rules for which values count, were refined after results on those cases had been seen, though nothing was fitted to them. With earlier builds and no larger supercell, a blind test missed our pass mark on 15 acceptors, whose depths were 0.20 eV from measured ones on average (75% of the mean depth), and mostly too large. Formation energies were checked only for 8 interstitial 3d metals in Si, and were 0.43 eV (16%) from measured ones on average, and mostly too low.", "formation_energies": "They are VASP's, all raised by 0.07 eV, which is our DFT code's difference from it on single points at a charge of −1, each with its own elements. That is because VASP's PAW files here are lighter."}, "values": {"host_band_gap_in_HSE06_eV": 1.42, "stable_charges": [0, -1], "transition_levels": [{"charges": "0/-1", "above_valence_band_eV": 0.09, "below_conduction_band_eV": 1.34, "kind": "probably a shallow acceptor"}], "formation_energy_with_fermi_level_at_valence_band_top_eV": {"0": 2.12, "-1": 2.2}, "formation_energy_with_fermi_level_in_mid_gap_eV": 1.49, "growth_for_these_energies": {"favours_the_defect": "most", "chemical_potentials_from_elements_at_0_K_eV": {"C": 0.0, "As": -0.82}, "in_equilibrium_with": ["the phases into which the crystal would decompose, in its place", "elemental C", "solid Al₄C₃ from the Materials Project", "solid AlAs from the Materials Project"]}, "unpaired_electrons": {"0": 1, "-1": 0}}, "bader_charges": {"method": "Bader's partition of r²SCAN+rVV10's density in our DFT code, on VASP's structures and spins, in units of e. They are usually much smaller than formal charges.", "by_the_cell's_charge": {"0": {"guest": -2.89, "atom_that_it_replaces": -2.03, "nearest_neighbours": [{"element": "Al", "count": 4, "mean_charge": 1.98, "in_the_perfect_crystal": 1.91}]}, "−1": {"guest": -2.89, "atom_that_it_replaces": -2.03, "nearest_neighbours": [{"element": "Al", "count": 4, "mean_charge": 1.98, "in_the_perfect_crystal": 1.91}]}}}, "second_code": {"method": "Our DFT code repeated the stable states in r²SCAN+rVV10 as single points on VASP's structures and spins, with its own PAW files and its own energies of the elements. It then searched each for a lower electronic state, with the spin free and the atoms held. The structures, the band edges, any change in a larger supercell and any hydrogen-like estimate are taken from the first calculation, so those aren't checked.", "levels_above_valence_band": {"(0/−1)": {"VASP_eV": 0.09, "dft_eV": 0.08, "difference_as_percent_of_the_gap": -0.7}}, "formation_energy_from_the_elements_in_mid_gap": {"VASP_eV": 2.25, "dft_eV": 2.32, "difference_as_percent": 3.0}, "search_by_charge": {"0": "It found no state more than 0.05 eV lower.", "−1": "It found no state more than 0.05 eV lower."}}}, "HSE06": {"method": {"name": "HSE06 supercell at one k-point, with the atoms relaxed from where r²SCAN+rVV10 left them after a search in PBEsol, and corrected for its size, with r²SCAN+rVV10's changes of energy in a larger supercell of 96 atoms at four k-points", "program": "Our DFT code, after the semilocal runs in VASP 6.6.1, with our own scripts for the search, the relaxations and the size correction", "known_error": "As it's run here, 22 levels of single acceptors were 0.12 eV from measured ones on average, or 29% of their mean depth. It gave no value for 2 more, which may be the harder ones. The tests of the method as it's run here weren't blind: the calculation, and our rules for which values count, were refined after results on those cases had been seen, though nothing was fitted to them."}, "values": {"host_band_gap_eV": 1.42, "stable_charges": [0, -1], "transition_levels": [{"charges": "0/-1", "above_valence_band_eV": 0.14, "below_conduction_band_eV": 1.28, "doubt": "Its hole may be widely spread, which in so small a cell makes it too deep"}]}, "second_code": {"method": "For a random sample, VASP repeated this study in HSE06 with its own PAW files, from the same structures of r²SCAN's, which it relaxed. It shares the host's gap, the step from the supercell's k-point to the valence-band top, the permittivity and r²SCAN's changes in a larger supercell. It tried only the spins that r²SCAN had, and made no search for a lower state.", "levels_above_valence_band": {"(0/−1)": {"dft_eV": 0.14, "VASP_eV": 0.15, "difference_as_percent_of_the_gap": 0.6}}, "formation_energy_from_the_elements_in_mid_gap": {"dft_eV": 2.43, "VASP_eV": 2.57, "difference_as_percent": 6.0}}}, "DD-RSH-CAM": {"method": {"name": "DD-RSH-CAM supercell at one k-point, with the atoms relaxed from where r²SCAN+rVV10 left them after a search in PBEsol, and corrected for its size, with r²SCAN+rVV10's changes of energy in a larger supercell of 96 atoms at four k-points", "program": "Our DFT code, after the semilocal runs in VASP 6.6.1, with our own scripts for the search, the relaxations and the size correction", "known_error": "As it's run here, 20 levels of single acceptors were 0.53 eV from measured ones on average, or 122% of their mean depth, and mostly too deep. We count that as a miss. It gave no value for 4 more, which may be the harder ones. The tests of the method as it's run here weren't blind: the calculation, and our rules for which values count, were refined after results on those cases had been seen, though nothing was fitted to them."}, "values": {"host_band_gap_eV": 1.47, "stable_charges": [0, -1], "transition_levels": [{"charges": "0/-1", "above_valence_band_eV": 0.22, "below_conduction_band_eV": 1.25, "doubt": "Its hole may be widely spread, which in so small a cell makes it too deep"}]}, "second_code": {"method": "For a random sample, VASP repeated this study in DD-RSH-CAM with its own PAW files, from the same structures of r²SCAN's, which it relaxed. It shares the host's gap, the step from the supercell's k-point to the valence-band top, the permittivity and r²SCAN's changes in a larger supercell. It tried only the spins that r²SCAN had, and made no search for a lower state.", "levels_above_valence_band": {"(0/−1)": {"dft_eV": 0.23, "VASP_eV": 0.23, "difference_as_percent_of_the_gap": 0.1}}}}}, "agreement": "The functionals r²SCAN+rVV10, HSE06 and DD-RSH-CAM agree that this defect can turn negative (an acceptor level), and that it is stable at a charge of 0 and −1. A level counts here however deep it is, and needn't dope the crystal. The one level that can be compared is (0/−1): r²SCAN+rVV10, HSE06 and DD-RSH-CAM put it 6%, 10% and 15% of the way up their gaps, and differ by 9% of the gap. These results aren't independent: the hybrids start from r²SCAN+rVV10's structures and spins, or from each other's, and try no other charge, and r²SCAN+rVV10 takes HSE06's band edges.", "formation_energy_from_the_elements_in_mid_gap": {"about": "The guest comes from its element at 0 K, and any atom that it replaces returns to its own, so no compound limits their chemical potentials. The Fermi level is in the middle of HSE06's gap, and each method has its own lowest charge there. The elements have r²SCAN's structures and magnetic orders in each method, but for weak moments and moves worth under 0.05 eV, and any change that r²SCAN found in a larger supercell is added in each. Unless it's noted otherwise, the r²SCAN and rev-vdW-DF2 values are VASP's, shifted by our DFT code's difference from it on single points in r²SCAN. The HSE06 value comes from the same code and supercells as its levels, with no dispersion forces. The rev-vdW-DF2 value comes from single points in VASP on r²SCAN's structures and spins, at each charge within 0.5 eV of the lowest in r²SCAN. HSE06's and rev-vdW-DF2's formation energies haven't been checked against measurements.", "r²SCAN+rVV10": {"program": "VASP, shifted towards our DFT code", "charge": -1, "energy_eV": 2.32}, "HSE06": {"program": "our DFT code", "charge": -1, "energy_eV": 2.43, "by_charge_with_fermi_level_at_valence_band_top_eV": {"0": 3.0, "−1": 3.14}}, "rev-vdW-DF2": {"program": "VASP, shifted towards our DFT code", "charge": -1, "energy_eV": 1.88}, "agreement": {"on_the_sign": "they agree", "spread_eV": 0.55, "spread_as_percent_of_the_mean_size": 25}}, "explaining_quantities": {"about": "These are for the first supercell, and the charges that came out stable, except those whose energy is only an estimate. Each functional relaxes from the last one's structure, and stops once it's predicted to gain under 8 meV more (16 in r²SCAN, after its first step), so distances may be a few hundredths of an Å off its own minimum, or still the last one's. One k-point can split bonds that should be equal, by as much as 6% for a soft centre in a narrow gap, and so a splitting of that size doesn't show a real distortion. A guest's move off its site may be false too. Orbitals are Kohn–Sham ones at the supercell's one k-point, which misses the band edges, and count from that functional's own valence-band top with no correction for the cell's charge, so they aren't transition levels. The nearest atoms needn't all be bonded.", "host_band_edges_on_r²SCAN+rVV10's_structure_with_the_mean_potentials_aligned": {"r²SCAN+rVV10": {"valence_band_top_eV": 0.0, "conduction_band_bottom_eV": 1.13}, "HSE06": {"valence_band_top_eV": -0.26, "conduction_band_bottom_eV": 1.17}}, "host_static_permittivity_in_r²SCAN_principal_values": [11.3, 11.3, 11.3], "r²SCAN+rVV10": {"moments_and_shares": "within VASP's atomic spheres", "nearest_atoms_of_the_replaced_atom_Å": {"Al": [2.51, 2.51, 2.51, 2.51]}, "by_charge": {"0": {"no_atom_moved_in_this_functional": true, "nearest_atoms_Å": {"Al": [2.03, 2.03, 2.03, 2.03]}, "guest_off_its_site_Å": 0.02, "largest_move_of_a_host_atom_Å": 0.49, "the_cell's_moment_μB": 1, "moment_on_the_guest_μB": 0.0, "highest_filled_orbital": {"eV": -0.32, "percent_on_the_guest": 0}, "lowest_empty_orbital": {"eV": -0.23, "percent_on_the_guest": 0}}, "-1": {"no_atom_moved_in_this_functional": true, "nearest_atoms_Å": {"Al": [2.03, 2.03, 2.03, 2.04]}, "guest_off_its_site_Å": 0.01, "largest_move_of_a_host_atom_Å": 0.47, "the_cell's_moment_μB": 0, "highest_filled_orbital": {"eV": -0.3, "percent_on_the_guest": 0}, "lowest_empty_orbital": {"eV": 1.66, "percent_on_the_guest": 6}}}}, "HSE06": {"moments_and_shares": "Hirshfeld's and Voronoi's, in our DFT code", "nearest_atoms_of_the_replaced_atom_Å": {"Al": [2.51, 2.51, 2.51, 2.51]}, "by_charge": {"0": {"nearest_atoms_Å": {"Al": [2.03, 2.03, 2.03, 2.03]}, "guest_off_its_site_Å": 0.02, "largest_move_of_a_host_atom_Å": 0.49, "the_cell's_moment_μB": 1, "moment_on_the_guest_μB": 0.0, "highest_filled_orbital": {"eV": -0.35, "percent_on_the_guest": 0}, "lowest_empty_orbital": {"eV": -0.08, "percent_on_the_guest": 0}}, "-1": {"nearest_atoms_Å": {"Al": [2.04, 2.04, 2.04, 2.04]}, "guest_off_its_site_Å": 0.01, "largest_move_of_a_host_atom_Å": 0.47, "the_cell's_moment_μB": 0, "highest_filled_orbital": {"eV": -0.33, "percent_on_the_guest": 0}, "lowest_empty_orbital": {"eV": 2.0, "percent_on_the_guest": 2}}}}, "DD-RSH-CAM": {"moments_and_shares": "Hirshfeld's and Voronoi's, in our DFT code", "nearest_atoms_of_the_replaced_atom_Å": {"Al": [2.51, 2.51, 2.51, 2.51]}, "by_charge": {"0": {"no_atom_moved_in_this_functional": true, "nearest_atoms_Å": {"Al": [2.03, 2.03, 2.03, 2.03]}, "guest_off_its_site_Å": 0.02, "largest_move_of_a_host_atom_Å": 0.49, "the_cell's_moment_μB": 1, "moment_on_the_guest_μB": 0.0, "highest_filled_orbital": {"eV": -0.34, "percent_on_the_guest": 0}, "lowest_empty_orbital": {"eV": 0.07, "percent_on_the_guest": 0}}, "-1": {"no_atom_moved_in_this_functional": true, "nearest_atoms_Å": {"Al": [2.04, 2.04, 2.04, 2.04]}, "guest_off_its_site_Å": 0.01, "largest_move_of_a_host_atom_Å": 0.47, "the_cell's_moment_μB": 0, "highest_filled_orbital": {"eV": -0.33, "percent_on_the_guest": 0}, "lowest_empty_orbital": {"eV": 2.04, "percent_on_the_guest": 3}}}}}, "structure": {"host": {"relaxed_in": "r²SCAN+rVV10", "relaxed_by": "our DFT code", "cell": {"a": 6.035}, "sites": [["Al", "4e", 0.2401, 0.2401, 0.2401], ["Sb", "3c", 0, 0.5, 0.5], ["As", "1a", 0, 0, 0]], "starting_structure": "an ordered model of a disordered alloy, made by putting other elements into a structure from the Materials Project or the Crystallography Open Database and relaxing it with the learned potential PET-OMat"}, "defect_in_r²SCAN+rVV10": {"supercell_vectors_Å": [[-6.035, -6.035, 6.035], [-6.035, 6.035, 6.035], [-6.035, 0.0, -12.07]], "the_16_nearest_atoms_from_the_guest_by_charge_Å": {"0": [["Al", -1.17, -1.16, 1.17], ["Al", -1.17, 1.17, -1.17], ["Al", 1.17, 1.17, 1.17], ["Al", 1.17, -1.17, -1.17], ["Sb", -0.03, 2.9, -2.92], ["Sb", 0.02, 2.91, 2.92], ["Sb", 2.93, 2.91, 0.03], ["Sb", -2.93, 2.91, -0.03], ["Sb", 2.93, 0.02, 2.92], ["Sb", -2.93, 0.02, -2.92], ["Sb", -0.05, -2.95, 2.92], ["Sb", 0.04, -2.95, -2.92], ["Sb", -2.91, -2.96, 0.05], ["Sb", 2.91, -2.96, -0.05], ["Sb", -2.94, -0.06, 2.95], ["Sb", 2.94, -0.06, -2.95]], "-1": [["Al", -1.17, 1.17, -1.17], ["Al", 1.18, 1.18, 1.17], ["Al", -1.18, -1.18, 1.17], ["Al", 1.18, -1.17, -1.18], ["Sb", 0.02, 2.92, 2.92], ["Sb", -0.03, 2.92, -2.93], ["Sb", -0.04, -2.93, 2.92], ["Sb", 2.93, 0.03, 2.92], ["Sb", -2.93, 2.92, -0.03], ["Sb", 2.93, 2.93, 0.03], ["Sb", 0.04, -2.93, -2.93], ["Sb", -2.93, 0.03, -2.93], ["Sb", 2.93, -2.94, -0.05], ["Sb", -2.93, -2.94, 0.04], ["Sb", -2.93, -0.05, 2.95], ["Sb", 2.93, -0.05, -2.96]]}}}, "notes": {"on all the methods": ["Charges from +3 to −1 were calculated, in a supercell of 48 atoms whose images lie 10.5 Å apart. There, at one mean-value k-point, away from Γ, VASP relaxed 26 defect structures with PBEsol, and then, with r²SCAN+rVV10, the best at each charge that the defect held. A relaxation stops, often at its first step in the second functional, once it is predicted to gain under 4 meV more in the first or 8 meV in the second (16 after its first step), and that gain is counted. One that runs out of steps may have up to 50 meV left. The size correction (after Kumagai and Oba) uses a static permittivity of 11.3. Of the structures in PBEsol, 8 began from random distortions, at charges of 0 and −1. Where PBEsol left other forms near the best there, the lowest few were relaxed in r²SCAN+rVV10 too. That stage found no clearly lower state that is counted.", "Only the nearest neighbours are listed, so longer bonds may be left out.", "Every value leaves out spin–orbit coupling, which in r²SCAN+rVV10 narrows the host's gap by 0.18 eV (16%).", "The host was relaxed with its symmetry kept. On a coarser k-mesh that both codes took, VASP's gap with the supercell's PAW files differs from our DFT code's in HSE06 by +0.018 eV (+1.3%), and in DD-RSH-CAM by +0.088 eV (+6.0%). The conduction-band bottom is set by our DFT code's gap, so depths below it from VASP's cells would change by as much against VASP's own.", "DD-RSH-CAM's share of exact exchange comes from the electronic permittivity in r²SCAN, and wasn't made self-consistent. Fitted to the screening in the random-phase approximation on r²SCAN's bands, its inverse range is 1.16 Å⁻¹.", "The search can still miss a lower structure. In 91 settled defects of a random sample, twelve further random starting structures at each charge that they held lowered the least energy at some Fermi level by over 0.1 eV in 11, in r²SCAN's first supercell. The median of those falls was 0.4 eV (17% of the gap), and the largest 1.9 eV. Counting unstable charges too, 27 of 424 states fell by over 0.1 eV. This record's values include no such further random structures.", "To scale any error here, 0.1 eV is 7% of this crystal's gap in HSE06. The tests and other runs of ours that the methods' notes cite mostly used earlier builds of the programs."], "on r²SCAN+rVV10": ["Aligned by the mean electrostatic potential, HSE06's valence-band top lies 0.26 eV below r²SCAN+rVV10's, and its conduction-band bottom 0.04 eV above r²SCAN+rVV10's, whose gap is 1.13 eV with the supercell's settings. Unless it is said below, a deep level stays put while those edges move, so its depth changes by that edge's shift.", "With r²SCAN+rVV10, VASP also relaxed the states that are stable or nearly so in a larger supercell, of 96 atoms whose images lie 14.8 Å apart, and corrected them likewise. That changed their energies by −0.28 eV at 0 and −0.02 eV at −1. In that cell they and the perfect crystal were last relaxed with four k-points in place of one, which by itself changed their energies by up to 0.01 eV, except that a state with a trapped or a widely spread carrier kept one, and takes that change from a state without it. The results include those changes, while the structures are the first cell's. Any other charge takes the change of the nearest one that was repeated. Counting from the valence-band top, the first cell alone gave (0/−1) shallow, about 0.059 eV from the valence-band top by a hydrogen-like model.", "At a charge of 0 the hole has a wide orbital made of the band's own states, so that hole's energy is counted from the valence-band top, and moves with it from r²SCAN to HSE06.", "At a charge of −1, it has 4 Al at 2.03 Å, where As had 4 Al at 2.51 Å. At a charge of 0, with one unpaired electron and 56% of the atoms' spin on eight Sb, it has 4 Al at 2.03 Å, where As had 4 Al at 2.51 Å.", "These energies put the crystal 26 meV per atom above its competing phases of other formulas, which is within the functional's error, so it is taken as level with them, which narrows the chemical potentials' range or fixes them.", "With the Fermi level at the valence-band top, the formation energy is 3.91 eV at a charge of +3, 3.11 eV at +2 and 2.50 eV at +1. By these runs those charges are never stable, and in a larger cell the defect may not keep them.", "The level (0/−1) is probably shallow, since nearly all of its depth is the correction for the cell's size.", "The chemical potentials rest on energies at 0 K in r²SCAN+rVV10, by our DFT code, of the elements, the host and any competing phases, each relaxed within its symmetry and searched for lower magnetic states in small cells. Those phases were picked from lists of known and predicted crystals by earlier calculations and learned potentials' estimates, so one may have been missed. Unmeasured cells that seem to be only the host with a little of the guest weren't counted."], "on HSE06": ["Our DFT code then relaxed the perfect cell and six of the defect's structures in HSE06, on the same lattice but without dispersion forces. The perfect cell's atoms moved by up to 0.01 Å, which gained 0.00 eV, and the defect's structures were given the same moves beforehand. The valence-band top and the gap of 1.42 eV are HSE06's by our DFT code for the crystal's own cell, whose atoms were relaxed likewise, but on a k-mesh and with its symmetry kept. That hardly changed the gap.", "A carrier is widely spread in the hybrid. In so small a cell such a hole's exchange with itself and the size correction tend to make its level too deep, and it may really be shallow.", "At each structure's end our DFT code searched for a lower electronic state, with the net spin free. The atoms were held in that search, so it can miss a state that is lower only once they have moved. For the states that count it found none more than 0.03 eV lower.", "With r²SCAN+rVV10, VASP also relaxed the states that are stable or nearly so in a larger supercell, of 96 atoms whose images lie 14.8 Å apart, and corrected them likewise. That changed their energies by −0.28 eV at 0 and −0.02 eV at −1. In that cell they and the perfect crystal were last relaxed with four k-points in place of one, which by itself changed their energies by up to 0.01 eV, except that a state with a trapped or a widely spread carrier kept one, and takes that change from a state without it. HSE06 wasn't run in that cell, and its energies at those charges are given the same changes. Any other charge takes the change of the nearest one that was repeated.", "As the Fermi level rises through the gap, the defect's charge goes from 0 to −1. (0/−1) lies 0.14 eV above the valence-band top and 1.28 eV below the conduction-band bottom. No positive state was found to be stable in the gap (though the crossing (+1/0) lies only 0.31 eV inside the valence band).", "Counting from the valence-band top, the study from r²SCAN+rVV10's energies, in the same gap, has (0/−1) at 0.09 eV.", "At a charge of −1, it has 4 Al at 2.04 Å, where As had 4 Al at 2.52 Å. At a charge of 0, with one unpaired electron and 44% of the atoms' spin on seven Sb, it has 4 Al at 2.03 Å, where As had 4 Al at 2.52 Å.", "The defect's own relaxation in HSE06 gained 0.01 eV at +3, 0.01 eV at +2, 0.00 eV at +1, 0.00 eV at 0 and 0.00 eV at −1. At a charge of 0 a carrier has a wide orbital, which in so small a cell gains up to 0.10 eV too much by exchange with itself, so it may be bound that much less."], "on DD-RSH-CAM": ["Our DFT code then relaxed the perfect cell and six of the defect's structures in DD-RSH-CAM, on the same lattice but without dispersion forces. The perfect cell's atoms moved by up to 0.01 Å, which gained 0.00 eV, and the defect's structures were given the same moves beforehand. The valence-band top and the gap of 1.47 eV are DD-RSH-CAM's by our DFT code for the crystal's own cell, whose atoms were relaxed likewise, but on a k-mesh and with its symmetry kept. That hardly changed the gap. DD-RSH-CAM's share of exact exchange falls from 100% at short range to 10% at long range, which is the inverse of the crystal's electronic permittivity, and is half way between at 0.4 Å.", "A carrier is widely spread in the hybrid. In so small a cell such a hole's exchange with itself and the size correction tend to make its level too deep, and it may really be shallow.", "At each structure's end our DFT code searched for a lower electronic state, with the net spin free. The atoms were held in that search, so it can miss a state that is lower only once they have moved. For the states that count it found none more than 0.03 eV lower.", "With r²SCAN+rVV10, VASP also relaxed the states that are stable or nearly so in a larger supercell, of 96 atoms whose images lie 14.8 Å apart, and corrected them likewise. That changed their energies by −0.28 eV at 0 and −0.02 eV at −1. In that cell they and the perfect crystal were last relaxed with four k-points in place of one, which by itself changed their energies by up to 0.01 eV, except that a state with a trapped or a widely spread carrier kept one, and takes that change from a state without it. DD-RSH-CAM wasn't run in that cell, and its energies at those charges are given the same changes. Any other charge takes the change of the nearest one that was repeated.", "As the Fermi level rises through the gap, the defect's charge goes from 0 to −1. (0/−1) lies 0.22 eV above the valence-band top and 1.25 eV below the conduction-band bottom. No positive state was found to be stable in the gap (though the crossing (+1/0) lies only 0.23 eV inside the valence band).", "Counting from the valence-band top, the study from r²SCAN+rVV10's energies, in HSE06's gap of 1.4 eV, has (0/−1) at 0.09 eV. That puts (0/−1) 1.34 eV below HSE06's conduction-band bottom.", "At a charge of −1, it has 4 Al at 2.04 Å, where As had 4 Al at 2.51 Å. At a charge of 0, with one unpaired electron and 44% of the atoms' spin on seven Sb, it has 4 Al at 2.03 Å, where As had 4 Al at 2.51 Å.", "The defect's own relaxation in DD-RSH-CAM gained 0.00 eV at +3, 0.00 eV at +2, 0.00 eV at +1, 0.00 eV at 0 and 0.00 eV at −1. At a charge of 0 a carrier has a wide orbital, which in so small a cell gains up to 0.17 eV too much by exchange with itself, so it may be bound that much less.", "The following capture's numbers are only for information, and aren't settled, since a carrier has a wide orbital, which so small a cell confines. At a charge of 0 the defect can capture an electron from the conduction-band bottom, which frees 1.25 eV. The atoms then move, by 0.5 amu^½ Å in mass-weighted distance, and give 0.05 eV to phonons, so the emission peaks at 1.20 eV. Of that relaxation, 0.02 eV is the correction for the cell's size, mostly for the ions' polarisation beyond it. The motion and its forces are only those within the cell. They relax too little within the cell for the phonons' energy to be told from noise, but by a classical estimate the band is 0.12 eV wide at half its height at 300 K. As it came, that energy is 36 meV, for a Huang–Rhys factor of 1.4, which is only for information. The two states' parabolas cross 7.5 eV up, which is the classical barrier to capture without light. Any error in DD-RSH-CAM's gap passes into these energies."]}, "run_times": ["HSE06 single point, with a search for lower states, in our DFT code (48 atoms): 308 s on 8 vCPUs (Intel Xeon).", "HSE06 relaxation, with a search for lower states, in our DFT code, 7 runs (48 atoms): 162 to 2,482 s each on 8 vCPUs (AMD EPYC, Intel Xeon).", "HSE06 band edges of the host in our DFT code, 2 runs (8 atoms): 25 to 30 s each on 16 vCPUs (Intel Xeon).", "HSE06 relaxation of the host's own cell in our DFT code (8 atoms): 12 s on 8 vCPUs (Intel Xeon).", "DD-RSH-CAM single point, with a search for lower states, in our DFT code, 2 runs (48 atoms): 163 to 478 s each on 8 vCPUs (Intel Xeon).", "DD-RSH-CAM relaxation, with a search for lower states, in our DFT code, 7 runs (48 atoms): 327 to 3,090 s each on 8 vCPUs (Intel Xeon).", "DD-RSH-CAM band edges of the host in our DFT code, 2 runs (8 atoms): 16 to 66 s each on 16 vCPUs (AMD EPYC, Intel Xeon).", "DD-RSH-CAM relaxation of the host's own cell in our DFT code (8 atoms): 22 s on 8 vCPUs (Intel Xeon).", "HSE06 single point of a reference in our DFT code, 2 runs (2 to 4 atoms): 16 to 54 s each on 8 vCPUs (AMD EPYC).", "r²SCAN+rVV10 single point, with a search for lower states, in our DFT code, 3 runs (48 atoms): 29 to 89 s each on 8 vCPUs (AMD EPYC, Intel Xeon).", "r²SCAN+rVV10 single point of a reference in our DFT code, 2 runs (2 to 4 atoms): 4 to 8 s each on 8 vCPUs (AMD EPYC, Intel Xeon)."]}